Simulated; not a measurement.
{"formula": "ZnFeSi4O10", "space_group": "P4/ncc", "property": "band gap", "method": {"name": "HSE06, without phonons or spin–orbit coupling", "program": "dft", "known_error": "In our tests on 44 magnetic insulators of 3d metals, HSE06 missed the measured gap, mostly an edge of absorption, by 0.7 eV on average, and was usually too wide."}, "notes": ["Excitations within a partly filled d shell can absorb light far below this gap.", "The remaining notes are on the crystal's structure and ground state.", "r²SCAN+U can choose the wrong magnetic order, or give one to a crystal that really has none."], "caution": "The crystal's structure or ground state is in some doubt; see the notes after the results.", "values": {"band_gap_eV": 4.25, "gap_type": "direct", "valence_top_at": "Γ", "conduction_bottom_at": "Γ", "least_direct_gap_eV": 4.25, "sizes_of_the_largest_moments_within_atomic_spheres_μB": {"Fe": 3.49}}, "structure": {"origin_choice": 2, "cell": {"a": 7.228, "c": 14.781}, "sites": [["Zn", "4b", 0.75, 0.25, 0], ["Fe", "4c", 0.25, 0.25, 0.0658], ["Si", "16g", 0.0135, 0.5941, 0.145], ["O", "8f", 0.5649, 0.4351, 0.25], ["O", "16g", 0.0024, 0.1862, 0.8737], ["O", "16g", 0.0213, 0.6666, 0.4255]], "relaxed_in": "r²SCAN+U (U = 2.5 eV on Fe)", "starting_structure": "a calculated one from the Materials Project"}, "ground_state": {"method": "r²SCAN+U", "program": "dft", "energy_above_hull_meV_per_atom": 60, "band_gap_eV": 3.58, "magnetic_order": "antiferromagnetic", "kind_of_order_is_decided_in_this_method": false}, "notes_on_the_results": {"notes": ["The valence bands are as high at M, to within 0.01 eV.", "The remaining notes are on the crystal's structure and ground state.", "The magnetic order is undecided, since the lowest states are too close to rank with confidence.", "The gap depends on the order: in r²SCAN+U and on the same k-points, another state, with a net moment of 2.0 μB per formula unit, has a gap that is 0.09 eV narrower."]}, "run_times": {"this_property": ["HSE06 single point with band energies (64 atoms, 8 k-points, bands at 3 k-points, spin-polarised): 1.8 min on 32 vCPUs (Intel Xeon)."]}}